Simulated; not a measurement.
{"formula": "IrP2", "space_group": "P2_1/c", "property": "lattice thermal conductivity", "of": {"temperature_K": 600}, "method": {"name": "the phonons' Boltzmann equation with three-phonon, four-phonon and isotope scattering, and wave-like tunnelling between branches, on forces from r²SCAN", "program": "The DFT code, phono3py 4.13 and FourPhonon 1.3, with our own scripts for the force constants", "known_error": "In our test of r²SCAN near 300 K on 44 crystals that are bonded in three dimensions, it lay typically 13% above single crystals' measured values and 50% above polycrystals', and one in ten was off by a factor of 2."}, "notes": ["The conductivity is a mean over directions, for the perfect lattice as it is at 0 K, whether or not that survives to this temperature.", "The force constants were fitted to the forces in 118 randomly displaced supercells, with Born charges found by perturbation theory with r²SCAN.", "The strongest bonds set the cubic forces' share, which says little of a loosely held atom.", "The carriers' medians are weighted by the heat that each mode carries, and that of the free path needn't be the product of the other two. These medians follow whichever modes still carry the heat, so more scattering can raise them.", "Branches are counted from the lowest at each wavevector.", "The phonons' mesh has 729 wavevectors, and a listed mode's share of the heat is that of all its equivalent wavevectors together. The modes nearest Γ also stand for the longer waves that the mesh misses, so their shares, and those of the lowest frequencies, depend on the mesh.", "Tunnelling between branches is in the conductivity, and is left out of the shares of the heat and of the medians.", "The grains' walls are taken to scatter every phonon. The values by axis within one grain have the bulk crystal's tunnelling.", "An element's sites are numbered in the order in which the structure lists them.", "Wavevectors q are in the reciprocal axes of the conventional cell.", "The values leave out spin–orbit coupling."], "values": {"conductivity_W_per_m_K": 24, "conductivity_by_axis_W_per_m_K": {"a": 22, "b": 24, "c": 25}, "isotopically_pure_conductivity_W_per_m_K": 24, "conductivity_in_100_nm_grains_W_per_m_K": 11, "conductivity_by_axis_within_one_100_nm_grain_W_per_m_K": {"a": 9.8, "b": 12, "c": 11}, "frequency_below_which_heat_is_carried_in_100_nm_grains_cm-1": {"50%": 102, "90%": 172}, "percent_of_heat_by_the_lowest_three_branches_in_100_nm_grains": 75, "lattice_thermal_diffusivity_mm2_per_s": 9.3, "isochoric_heat_capacity_MJ_per_m3_K": 2.58, "heat_carriers": {"median_free_path_nm": 130, "median_speed_km_per_s": 3.5, "median_lifetime_ps": 33, "percent_of_heat_capacity_that_carries_half_the_heat": 1.2}, "frequency_below_which_heat_is_carried_cm-1": {"50%": 83, "90%": 138}, "percent_of_heat_by_frequency_cm-1": {"0 to 40": 11, "40 to 60": 17, "60 to 80": 19, "80 to 100": 21, "100 to 120": 15, "120 to 140": 7, "140 to 160": 4, "160 to 180": 1, "over 180": 4}, "percent_of_heat_by_branch": {"1": 36, "2": 25, "3": 26, "4": 4, "5": 2, "6": 1, "7 to 36": 6}, "modes_that_carry_the_most_heat": [{"branch": 3, "at": "q = (1/9, 0, −1/9)", "equivalent_wavevectors": 2, "frequency_cm-1": 49, "speed_km_per_s": 6.1, "lifetime_ps": 130, "percent_of_heat": 2.4}, {"branch": 1, "at": "q = (1/9, 0, 0)", "equivalent_wavevectors": 2, "frequency_cm-1": 24, "speed_km_per_s": 3.5, "lifetime_ps": 330, "percent_of_heat": 1.9}, {"branch": 3, "at": "q = (0, 1/9, 1/9)", "equivalent_wavevectors": 4, "frequency_cm-1": 60, "speed_km_per_s": 6.2, "lifetime_ps": 57, "percent_of_heat": 1.8}, {"branch": 3, "at": "q = (1/9, 1/9, 0)", "equivalent_wavevectors": 4, "frequency_cm-1": 59, "speed_km_per_s": 6.0, "lifetime_ps": 60, "percent_of_heat": 1.8}, {"branch": 1, "at": "q = (0, 1/9, 0)", "equivalent_wavevectors": 2, "frequency_cm-1": 21, "speed_km_per_s": 3.4, "lifetime_ps": 300, "percent_of_heat": 1.6}, {"branch": 1, "at": "q = (0, 0, 1/9)", "equivalent_wavevectors": 2, "frequency_cm-1": 24, "speed_km_per_s": 3.7, "lifetime_ps": 220, "percent_of_heat": 1.4}, {"branch": 3, "at": "q = (1/9, 1/9, −1/9)", "equivalent_wavevectors": 4, "frequency_cm-1": 66, "speed_km_per_s": 6.2, "lifetime_ps": 46, "percent_of_heat": 1.4}, {"branch": 3, "at": "q = (0, 0, 1/9)", "equivalent_wavevectors": 2, "frequency_cm-1": 46, "speed_km_per_s": 6.7, "lifetime_ps": 63, "percent_of_heat": 1.3}], "heat_capacity_weighted_anharmonic_linewidth_percent_of_frequency": 0.73, "cubic_forces_at_classical_thermal_displacements_percent_of_harmonic": 15, "four_phonon_percent_of_heat_carrying_phonons_scattering": 3, "tunnelling_percent_of_conductivity": 1}, "structure": {"cell": {"a": 5.771, "b": 5.806, "c": 5.87, "beta": 111.32}, "sites": [["Ir", "4e", 0.2278, 0.0011, 0.2085], ["P", "4e", 0.1654, 0.1235, 0.8119], ["P", "4e", 0.3422, 0.6183, 0.1298]], "relaxed_in": "r²SCAN", "starting_structure": "a calculated one from the Materials Project"}, "ground_state": {"method": "r²SCAN", "program": "dft", "energy_above_hull_meV_per_atom": 0, "magnetic_order": "none"}, "notes_on_the_results": {"notes": ["The conductivity would be 3% higher without four-phonon scattering, and unchanged in the relaxation-time approximation.", "Our own correction for the longest sound waves, which phono3py's mesh samples poorly, gives 11% of the conductivity.", "By the fitted force constants, the lowest optical mode at Γ is 133 cm⁻¹, moving the atoms mostly along a, with 86% of its kinetic energy on Ir and 14% on P; and the lowest mode of the waves that double the cell, at q = (1/2, 0, 0), is 87 cm⁻¹, moving the atoms mostly along c, with 79% of its kinetic energy on Ir and 21% on P (12% on P1).", "A separate calculation of its harmonic spectrum, by frozen waves, found no imaginary mode at its own wavevectors.", "The remaining notes are on the crystal's structure and ground state.", "At its size, the gap in r²SCAN is typically 20 to 40% too narrow, by our tests, and can be under half the real one."]}, "run_times": {"this_property": ["Drawing of randomly displaced supercells: 2 s on 4 vCPUs (AMD EPYC).", "r²SCAN single point, 96 runs: from 7 s (48 atoms, 2×2×2 k-mesh) to 26 s (60 atoms, 16 k-points) on 16 vCPUs (AMD EPYC), summing to 19 min.", "r²SCAN single point, 26 runs: from 17 s (36 atoms, 9 k-points) to 24 s (36 atoms, 12 k-points) on 4 vCPUs (AMD EPYC), summing to 9.1 min.", "r²SCAN DFPT permittivity and Born charges with their ground state (12 atoms, 80 k-points, further k-points of its own for the field's response): 23 s on 16 vCPUs (AMD EPYC).", "phono3py and FourPhonon, phonon Boltzmann transport with three-phonon scattering and randomly sampled four-phonon processes, after a fit of force constants to given forces (12 atoms, 729 three-phonon q-points): 5.7 min on 16 vCPUs (Intel Xeon).", "Together these used 7.4 vCPU-hours."]}}